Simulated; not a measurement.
{"formula": "Sn2O3", "space_group": "R-3", "property": "relaxed structure and formation energy", "method": {"name": "r²SCAN+rVV10", "program": "dft", "known_error": "On layered crystals in our tests, it missed measured formation enthalpies by 0.08 eV per atom and volumes by 1.9% on average. Its competing phases and elements may have used any of our builds. Put on one zero, their energies agreed within 0.13 meV per atom in nine of ten, but about one magnetic run in fifty ended in another state."}, "notes": ["The values with spin–orbit coupling rest on a further run, with no atom moved. All the others leave it out.", "The hull is built from a list of measured and predicted phases of these elements, in the same method. Most of those were relaxed by a learned potential and then loosely by DFT, which in a few left the potential's cell as it was.", "A label such as Sn1 counts that element's sites, in the structure's order.", "The formation energy is relative to grey Sn and O₂ molecules.", "The gap in r²SCAN+rVV10 is typically 20 to 30% too narrow, by our tests."], "structure": {"cell": {"a": 5.314, "c": 20.602}, "sites": [["Sn", "6c", 0, 0, 0.1072], ["Sn", "6c", 0, 0, 0.3331], ["O", "18f", 0.0009, 0.3472, 0.0541]], "relaxed_in": "r²SCAN+rVV10", "before_relaxation": {"source": "a calculated one from the Open Quantum Materials Database", "space_group": "R-3", "cell": {"a": 5.41, "c": 18.719}, "sites": [["Sn", "6c", 0, 0, 0.1172], ["Sn", "6c", 0, 0, 0.3337], ["O", "18f", 0.0003, 0.3518, 0.0603]]}}, "values": {"formation_energy_eV_per_atom": -1.673, "energy_above_hull_meV_per_atom": 85, "cohesive_energy_eV_per_atom": 4.77, "band_gap_eV": 2.65, "gap_is_direct": false, "least_direct_gap_eV": 2.95, "density_g_per_cm3": 5.64, "volume_Å3_per_atom": 16.79, "magnetic_order": "none", "formation_energy_with_spin_orbit_eV_per_atom": -1.664, "band_gap_with_spin_orbit_eV": 2.64, "least_direct_gap_with_spin_orbit_eV": 2.92, "dimensions_of_bonding": 2, "is_polar": false, "nearest_neighbours_Å": {"Sn–O": 2.06}, "neighbours": {"Sn1": "3 O at 2.14 Å [SnO₃ trigonal pyramid]", "Sn2": "6 O at 2.06 Å [SnO₆ octahedron, angles 84 to 94°]", "O": "3 Sn (2 at 2.06 and 1 at 2.14 Å)"}, "shortest_distances_of_other_pairs_Å": {"Sn–Sn": 3.07}, "lowest_mixture_of_other_formulas": [{"formula": "SnO2", "space_group": "P4_2/mnm", "share_of_atoms": 0.9, "formation_energy_eV_per_atom": -1.953, "structure_is_from": "the Materials Project"}, {"formula": "Sn", "share_of_atoms": 0.1}], "energy_above_that_mixture_meV_per_atom": 85}, "notes_on_the_results": {"notes": ["DFT reaches this structure both by itself and after a learned potential has taken the relaxation's first steps. No distortion of lower symmetry was looked for, except any that an order of spins or orbitals brings, so the crystal may be unstable against one.", "Through its 3 O, Sn1 shares corners with 6 Sn (Sn–O–Sn 128°). Through its 6 O, Sn2 shares edges with 3 Sn, and corners with 6 Sn (Sn–O–Sn 128°).", "The strongest bonds, judged by their lengths, form layers, and the shortest contact between those is Sn–Sn at 3.93 Å.", "Only estimates put some other structures of this formula higher, so one may still be lower. They rest partly on a stored DFT result in the DFT code's r²SCAN, shifted by a fit to the scale of the DFT code's r²SCAN+rVV10, and partly on a structure that a learned potential relaxed, and DFT didn't. The nearest are in space groups P2_1/c and Cmcm, and are estimated to lie about 45 and 85 meV per atom higher.", "The relaxed crystal is itself among the listed phases, one from OQMD.", "No moments survive from a start with parallel spins.", "The band gap is indirect, from Γ to a point near k = (0.33, 0.27, 0.36). The least direct gap lies at Γ. Here k is in the reciprocal axes of the conventional cell."]}, "run_times": {"relaxation_and_ground_state": ["r²SCAN+rVV10 single point, 3 runs (10 atoms): from 4 s (81 k-points, spin-polarised) to 6 s (49 k-points, spin-polarised) on 4 vCPUs (AMD EPYC), summing to 14 s.", "r²SCAN+rVV10 relaxation, 3 runs (10 atoms): from 7 s (50 k-points, 7 steps) to 9 s (49 k-points, 8 steps) on 4 vCPUs, summing to 23 s.", "r²SCAN+rVV10 relaxation, 2 runs (10 atoms, 2 steps): 2 s (81 k-points) and 6 s (245 k-points) on 16 vCPUs (AMD EPYC).", "r²SCAN+rVV10 single point with band energies (10 atoms, 81 k-points, bands at 69 k-points): 11 s on 4 vCPUs (Intel Xeon 6975P-C).", "r²SCAN+rVV10 single point with band energies, 2 runs (10 atoms, 81 k-points): 3 s (bands at 30 k-points) and 4 s (bands at 33 k-points) on 16 vCPUs (AMD EPYC).", "r²SCAN+rVV10+SOC single point with band energies (10 atoms, 49 k-points, bands at 11 k-points): 10 s on 4 vCPUs (AMD EPYC).", "Together these used 7.9 vCPU-minutes."]}}